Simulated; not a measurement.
{"formula": "CuHg2GaTe4", "space_group": "I-4", "property": "Bader charges", "method": {"name": "r²SCAN+rVV10, with Bader's analysis of the density", "program": "our DFT code", "known_error": "In our tests on over 100 crystals, our DFT code's and VASP's mean charges of an element differed by 0.01 e in the median, and by about 0.3 e at most, in perchlorates, where our DFT code's match a calculation with all the electrons."}, "notes": ["A Bader charge is not an oxidation state: in a salt it's usually smaller, and in an alloy it also counts how the atoms share the space.", "Our own script averages the atoms' charges, and gives any maximum of the density on a bond between two like atoms of a non-metal or metalloid to those atoms.", "The values leave out spin–orbit coupling.", "The remaining notes are on the crystal's structure and ground state.", "r²SCAN+rVV10 puts Cu's and Ag's filled d levels too high, so such a compound's gap is typically 0.6 to 1.1 eV too narrow, and can close."], "values": {"mean_charges_e": {"Cu": 0.22, "Hg": 0.16, "Ga": 0.69, "Te": -0.31}, "mean_basin_volumes_Å3": {"Cu": 17.0, "Hg": 29.2, "Ga": 18.4, "Te": 37.6}}, "structure": {"cell": {"a": 6.289, "c": 12.348}, "sites": [["Cu", "2a", 0, 0, 0], ["Hg", "2b", 0, 0, 0.5], ["Hg", "2c", 0, 0.5, 0.25], ["Ga", "2d", 0, 0.5, 0.75], ["Te", "8g", 0.2179, 0.2454, 0.8784]], "relaxed_in": "r²SCAN+rVV10", "starting_structure": "a calculated one from the Alexandria database"}, "ground_state": {"method": "r²SCAN+rVV10", "program": "our DFT code", "energy_above_hull_meV_per_atom": 0, "magnetic_order": "none"}, "run_times": {"this_property": ["Our DFT code, r²SCAN+rVV10 single point with Bader charges (8 atoms, 432 k-points): 27 s on 16 vCPUs (AMD EPYC)."]}}